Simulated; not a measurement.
{"formula": "Rb3Ac3HfO8", "space_group": "R-3m", "property": "electric field gradients and quadrupole couplings", "method": {"name": "r²SCAN", "program": "dft", "known_error": "In our tests on 74 crystals, 83 quadrupole couplings of various elements lay typically 10% from the measured ones, and within 25% four times in five, though small ones can be far off."}, "notes": ["The gradients are for atoms at rest. Vzz is the tensor's principal value of largest size. A coupling is the size of eQVzz/h, for the isotope's tabulated quadrupole moment Q (Stone, IAEA, INDC(NDS)-0833, 2021). A site's number counts its element's sites in the structure's order.", "Spin–orbit coupling is left out, which can move the gradients at and beside Hf. In our tests it moved some heavy elements' by next to nothing, and Bi's in Bi₂Se₃ by over half.", "We haven't compared a gradient at Ac with measurement, so the known error doesn't cover it.", "The remaining notes are on the crystal's structure and ground state.", "The gap in r²SCAN is typically 20 to 30% too narrow, by our tests.", "With spin–orbit coupling a gap in r²SCAN is usually too narrow, so it needn't be nearer the real one than the gap without."], "caution": "Some of these results are doubtful; see the notes after them.", "structure": {"cell": {"a": 7.421, "c": 19.809}, "sites": [["Rb", "9d", 0.5, 0, 0.5], ["Ac", "9e", 0.5, 0, 0], ["Hf", "3a", 0, 0, 0], ["O", "6c", 0, 0, 0.2707], ["O", "18h", 0.1433, 0.8567, 0.0557]], "relaxed_in": "r²SCAN", "starting_structure": "a calculated one from the Alexandria database"}, "values": {"sites": {"Rb": {"Vzz_1e21_V_per_m2": -9.2, "asymmetry": 0.22, "Vzz_axis": "at 58° to its shortest bond (to O)", "isotope": "87Rb", "quadrupole_coupling_size_MHz": 29.7, "highest_NQR_line_MHz": 15.0}, "Ac": {"Vzz_1e21_V_per_m2": 61.7, "asymmetry": 0.42}, "Hf": {"Vzz_1e21_V_per_m2": 17.8, "asymmetry": 0.0, "isotope": "177Hf", "quadrupole_coupling_size_MHz": 1454, "highest_NQR_line_MHz": 312}, "O1": {"Vzz_1e21_V_per_m2": 2.15, "asymmetry": 0.0, "isotope": "17O", "quadrupole_coupling_size_MHz": 1.33, "highest_NQR_line_MHz": 0.4}, "O2": {"Vzz_1e21_V_per_m2": 1.56, "asymmetry": 0.94, "isotope": "17O", "quadrupole_coupling_size_MHz": 0.965, "highest_NQR_line_MHz": 0.258}}}, "ground_state": {"method": "r²SCAN", "program": "dft", "energy_above_hull_meV_per_atom": 69, "magnetic_order": "none"}, "notes_on_the_results": {"notes": ["Where the asymmetry is near 1, Vzz's sign and axis say little."]}, "run_times": {"this_property": ["r²SCAN single point with electric field gradients (15 atoms, 5×5×5 k-mesh): 35 s on 4 vCPUs (Intel Xeon)."]}}